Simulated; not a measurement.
{"formula": "VCoRuSi", "space_group": "F-43m", "property": "magnetic moments under pressure", "method": {"name": "r²SCAN, from cells of slightly less and more volume with the shape and atoms relaxed, at 0 K", "program": "dft", "known_error": "In our tests of r²SCAN on three strongly magnetic metals, the net moment's fall with pressure was within 12% of the measured one in two of them, but three times too small in YFe₂, and in 29 crystals whose d ln m/d ln V was 1 or more, another meta-GGA found no magnetic order in half, and typically differed by a factor of two in the rest."}, "notes": ["The remaining notes are on the crystal's structure and ground state.", "r²SCAN puts the magnetic metals Cr, Fe and Co too low in energy beside many of their compounds, so one that has been made can seem unstable, most of all where that element is among its competing phases.", "r²SCAN can give a metal moments that are too large, or that the real one lacks, and can choose the wrong order."], "structure": {"cell": {"a": 5.798}, "sites": [["V", "4a", 0, 0, 0], ["Co", "4c", 0.25, 0.25, 0.25], ["Ru", "4d", 0.75, 0.75, 0.75], ["Si", "4b", 0.5, 0.5, 0.5]], "relaxed_in": "r²SCAN", "starting_structure": "a calculated one from the Open Quantum Materials Database"}, "values": {"log_moment_slope_with_log_volume": 0.32, "hydrostatic_bulk_modulus_GPa": 247}, "ground_state": {"method": "r²SCAN", "program": "dft", "energy_above_hull_meV_per_atom": 18, "magnetic_order": "ferromagnetic"}, "notes_on_the_results": {"notes": ["With 2% less and more volume (steps of 0.02 in ln V), and the shape and atoms relaxed, in the same magnetic order, the pressure changes by +5.16 and −4.72 GPa, which is a bulk modulus of 247 GPa.", "The integral of the spin density's size, which is 0.59 μB per atom, changes by −0.63% when squeezed and by +0.65% when stretched, so d ln m/d ln V is 0.32. The net moment doesn't change."]}, "run_times": {"this_property": ["r²SCAN relaxation in a fixed cell, 3 runs (4 atoms, 16×16×16 k-mesh, spin-polarised, 1 step): 7 to 9 s each on 16 vCPUs (AMD EPYC), summing to 24 s."]}}